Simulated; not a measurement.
{"formula": "Ba2(O2)F2", "space_group": "P2_1/c", "property": "band gap", "method": {"name": "HSE06, without phonons or spin–orbit coupling, but for the values that name the coupling", "program": "dft", "known_error": "In our tests on crystals other than halides to which it gave 4 to 6 eV, HSE06 missed 14 measured band gaps by 0.4 eV on average, nearly always too narrow, and 28 edges of absorption by as much, either way."}, "notes": ["HSE06's band edges were sought on its k-mesh, at points where the ground state's bands lie at or near their edges, and where its own levels pointed to a narrower gap. So a place that symmetry doesn't fix is usually taken from those bands, and is only rough.", "Coordinates of k are in the reciprocal axes of the conventional cell."], "caution": "The crystal's structure or ground state is in some doubt; see the notes after the results.", "values": {"band_gap_eV": 5.06, "gap_type": "indirect", "valence_top_at": "Γ", "conduction_bottom_at": "near k = (0, 0.19, 0)", "least_direct_gap_eV": 5.11, "least_direct_gap_at": "near k = (0, 0.19, 0)", "band_gap_with_spin_orbit_eV": 5.06}, "structure": {"cell": {"a": 6.522, "b": 5.544, "c": 6.313, "beta": 98.67}, "sites": [["Ba", "4e", 0.248, 0.0101, 0.2773], ["O", "4e", 0.4624, 0.1193, 0.9569], ["F", "4e", 0.0137, 0.747, 0.9984]], "relaxed_in": "r²SCAN", "starting_structure": "a calculated one from the Alexandria database"}, "ground_state": {"method": "r²SCAN", "program": "dft", "energy_above_hull_meV_per_atom": 94, "band_gap_eV": 3.84, "magnetic_order": "none"}, "notes_on_the_results": {"notes": ["At their nearest, the two edges' k-points lie 0.22 Å⁻¹ apart.", "Spin–orbit coupling doesn't change the gap in r²SCAN on this structure, and so is taken not to change HSE06's.", "The remaining notes are on the crystal's structure and ground state.", "Another structure of this formula, one from OQMD in space group C2/m, lies 76 meV per atom below the crystal."]}, "run_times": {"this_property": ["HSE06 single point with band energies (12 atoms, 24 k-points, bands at 6 k-points): 10 s on 16 vCPUs (Intel Xeon).", "r²SCAN+SOC single point with band energies (12 atoms, 40 k-points, with a search for the band edges over many further k-points): 13 s on 16 vCPUs (Intel Xeon).", "Together these used 6.1 vCPU-minutes.", "Of these, the runs added for a study of the band edges with spin–orbit coupling (methods run: r²SCAN+SOC) used 3.5 vCPU-minutes.", "A calculation may also rest on runs that weren't added for it."]}}